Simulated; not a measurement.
{"formula": "LaPdCuAu", "space_group": "R3m", "property": "plasma frequency and Fermi velocity", "method": {"name": "r²SCAN", "program": "The DFT code and BoltzTraP2 26.3.1", "known_error": "In our tests on 28 metals, its plasma frequencies missed the measured ones by 13% in the median and were mostly too high, most of all in the magnets Fe and FeSn, at 1.7 and 2.6 times the measured."}, "notes": ["BoltzTraP2 interpolated the bands from 264 irreducible k-points. The sums over the Fermi surface are at 300 K, without spin–orbit coupling. The plasma frequency is Drude's, unscreened. All electrons are taken to have one mean free path λ, which isn't calculated. Correlations that make electrons heavier are left out."], "structure": {"cell": {"a": 4.394, "c": 14.956}, "sites": [["La", "3a", 0, 0, 0], ["Pd", "3a", 0, 0, 0.2122], ["Cu", "3a", 0, 0, 0.5108], ["Au", "3a", 0, 0, 0.7903]], "relaxed_in": "r²SCAN", "starting_structure": "a calculated one from the Alexandria database"}, "values": {"plasma_frequency_eV": 4.09, "rms_fermi_velocity_1e5_m_per_s": 6.23, "resistivity_times_mean_free_path_1e-16_ohm_m2": 19.3, "lowest_plasma_frequency_eV": 2.72, "highest_plasma_frequency_eV": 4.63, "resistivity_times_mean_free_path_along_best_axis_1e-16_ohm_m2": 15.6, "resistivity_times_mean_free_path_along_worst_axis_1e-16_ohm_m2": 37.4}, "ground_state": {"method": "r²SCAN", "program": "dft", "energy_above_hull_meV_per_atom": 71, "magnetic_order": "none"}, "notes_on_the_results": {"notes": ["The plasma frequency is 4.63 eV in the ab plane and 2.72 along c, with a root mean square of 4.09. On their own k-mesh, these sums have 0.34 states per eV and atom at the Fermi level.", "The resistivity times λ is 15.6 × 10⁻¹⁶ Ω m² in the ab plane and 37.4 along c, with a harmonic mean of 19.3."]}, "run_times": {"this_property": ["r²SCAN single point with band energies, 3 runs (4 atoms, 675 k-points): from 15 s (bands at 111 k-points) to 30 s (bands at 264 k-points) on 4 vCPUs (Intel Xeon), summing to 74 s.", "BoltzTraP2, band interpolation and Boltzmann transport, 2 runs (4 atoms, 3 bands): 7 s (111 irreducible k-points) and 8 s (264 irreducible k-points) on 4 vCPUs (Intel Xeon).", "Together these used 5.9 vCPU-minutes."]}}